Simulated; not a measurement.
{"subject": "A step of wet etching: the Ga–N bond of Ga(OH)F(H₂O)–NHGa(OH)₂(H₂O), attacked in water by OH⁻, with 3 further water molecules", "context": "The cluster is a free molecule that stands for one site of GaN, with no lattice to hold it. A metal starts with at most four neighbours here, fewer than it has in many solids, and so may react far more easily than its film. Its levels include its uptake of water, which is taken to be fast, so they aren't like for like with a nonmetal's. It can take up only the case's own few waters, which it shares with any second metal, so it may still have too few. The etchant is met in TMAH, KOH and ammonia baths. Clusters and etchants are crossed systematically, so this needn't be a workable etch, and one step's rate isn't a film's etch rate.", "cluster_smiles": "[OH][Ga]([OH])(<-[OH2])[NH:2][Ga:1]([OH])(<-[OH2])[F]", "etchant_smiles": "[OH-:3]", "numbered_atoms": "1 is the centre, 2 leaves it, and 3 or an atom like it attacks. Protons on N, O, S and halogens are free to move, so the names are of the starting forms.", "total_charge": -1, "method": {"search": "A learned potential (OrbMol-v2), with a correction for the solvent that we fitted to DFT, searched at random for the complexes, intermediates and saddles, with protons passing directly or by way of the other molecules. It kept only paths on which the named etchant breaks the named bond, though a water may bind the centre too, and which leave the cluster's other bonds whole. So an attack by another of the molecules, on another bond or on a capping group may be faster. It also left out structures with a further bridge to a metal, which can be much lower. Most of that search ran on a quicker network that we taught to copy the potential, which then refined the lowest. A second search tried more of the waters on each metal, and other ways of sharing them and their protons, at the minima and saddles of the likelier paths, and a third did so again at those that then seemed to decide the barrier. DFT converged those that seemed clearly lower, and ωB97M-V chose among them. B3LYP-D4 binds each of a metal's ligands about 10 kJ/mol more weakly than ωB97M-V. That, and its liking for H₃O⁺, were then allowed for in choosing those forms, the paths and the side wells. All structures are closed shells, so no path by way of radicals, or of the solid's own electrons and holes, was searched.", "structures_and_vibrations": "B3LYP-D4 in PySCF, in a C-PCM continuum of water with SMD's radii (but at least 2 Å for metals), then converged the lowest candidates, followed each saddle downhill to both its ends by relaxations in short steps, and gave the vibrations, by differences of its forces. Its basis is def2-SVP on H to F, and def2-TZVP on heavier atoms without the main groups' f functions, with diffuse functions on N, chalcogens and halogens. Every structure, vibration and energy here is from DFT or beyond. ", "energies": "Final energies are single points by PySCF, in the def2-TZVPD basis with density fitting, in SMD's continuum of water at 25 °C, with SMD18's radii for Br and I and at least 2 Å for each metal. Elements past Kr have def2's scalar-relativistic core potentials, and there is no other relativity, no spin–orbit coupling and no counterpoise correction. The second continuum is C-PCM, with 1.2 times the van der Waals radii (1.32 Å for H, and at least 2.4 Å for metals) and no surface tensions. The values in a vacuum are on the same structures. There most ions with two or more negative charges don't bind their last electrons, which only the basis holds in. CCSD(T) is a composite estimate of its basis limit in a vacuum, with ωB97M-V's solvation energy added: Hartree–Fock in quadruple zeta, MP2's correlation extrapolated from triple and quadruple zeta (both by PySCF), and Psi4's DLPNO-CCSD(T) less its local MP2 in triple zeta, with its normal cut-offs, but for a tight one on pairs and looser ones on triples. The bases are jun-cc-pV(n+d)Z for H, B to F and Al to Cl, cc-pwCVnZ for the d block, and aug-cc-pwCVnZ less its highest diffuse shell for the heavier p block, with core potentials from Cu on. The d block's outer cores and the heavier p block's d shells are correlated, and other cores are frozen. On 14 small reactions of ours, the local approximation was 0.014 eV (0.6% of their mean size) from canonical CCSD(T) on average, and at most 0.04 eV (3%), and bound every complex a little too weakly.", "charges_and_bond_orders": "Charges, Wiberg's bond orders (both in intrinsic atomic orbitals) and frontier levels are ωB97M-V's in SMD. Atoms are numbered by their lines in that point's own structure, and angles are in degrees.", "free_energies": "A free energy adds to each method's energy the zero-point and thermal terms of a rigid rotor and harmonic oscillator, with Grimme's free-rotor entropy for soft modes, at 1 mol/L. Each state is the lowest arrangement that was found for it, with no symmetry number or entropy of conformers, so values are for one bond. Changes of conformer and of hydrogen bonds, the moves of protons away from an intermediate's centre or within the reactants' and products' complexes, and a metal's uptake of water are all taken to be fast.", "barriers_and_rates": "The barrier is the largest rise in free energy along the path, from the separate reactants, their complex, or any intermediate that is reached before that rise's top. B3LYP-D4, with estimated thermal terms, judges which minima off the path are so reached. But where such a minimum seemed deep enough to raise the barrier, and its way in lay within about 30 kJ/mol of that top, ωB97M-V at 25 °C settles it for all methods. Every method's barrier is along the path that is lowest by ωB97M-V, which needn't be its own lowest. Rates are Eyring's, with no tunnelling or recrossing. The continuum is that of pure water at 25 °C at every temperature, which is a rough stand-in for a hot or concentrated bath, and its own entropy is counted in the energy. Bringing molecules together costs a gas's entropy here, so a barrier from the separate reactants probably grows too fast with temperature, by roughly 15 kJ/mol in 100 K, and these rates give no reliable activation energy."}, "known_errors": "These calculations missed their check against measurements, in every method. On 31 measured rates of molecules in water, ωB97M-V's barriers are 13 kJ/mol (17%) off on average, which is over a hundredfold in rate. It orders 49 of 53 clearly different pairs of molecules' rates rightly, but its differences are about as far off as the measured ones are large. Against 19 etch rates of Si, Ge and their compounds, each taken as one site's barrier, it's 27 kJ/mol (30%) off, and orders only 16 of 21 clear pairs rightly, so it doesn't predict selectivities. Its 22 activation energies are 30 kJ/mol (51%) too low on average. No molecule tested an oxidation, fluoride's attack on Si, or any bond of Si or Ge but Si–O, and nothing tested HfO₂, ZrO₂, a low-k film or any III–V compound but AlN. For metals, ωB97M-V's barriers are 15 kJ/mol (29%) too low on average for eight exchanges on dissolved Al and Ga. Against nine etch rates of metals' oxides they are 44 (54%) too low, and order only 8 of 14 clear pairs rightly. Water's own path also runs in such a bath, so a barrier above water's doesn't mean that this etchant slows the step. In our own tests, three new searches in place of the one, with an earlier and less thorough way of following them up, moved 102 barriers by 4 kJ/mol (6%) on average, 13 of them by over 10, and by at most 26. Converging and vibrating the structures again in a triple-zeta basis on every atom moved 21 smaller cases' barriers by 1.2 kJ/mol (1.4%) on average, and by at most 4. The forces leave out the grid's response. Adding it, on a finer grid, moved 34 structures' free energies by 0.3 kJ/mol on average (0.4% of a typical barrier), and by at most 3.", "separate_reactants": {"about": "The zero of every level is the cluster alone at 1 mol/L, and the etchant together with its waters at 1 mol/L, each in the continuum. The cluster's form has NH₂(Ga)(Ga) and OH(Ga) in place of the named form's NH(Ga)(Ga) and OH₂(Ga), since none was found that is clearly lower by ωB97M-V. Its metal has taken up no more water there, so the other levels include any that it then binds.", "cluster": {"centre": "Ga6", "centre's_charge": 1.42, "centre's_neighbours": [{"atoms": "Ga6–N5", "group": "NH₂(Ga), which leaves", "length_ang": 1.97, "bond_order": 0.52, "charge": -0.96, "hydrogen_bonds_accepted": 0}, {"atoms": "Ga6–O7", "group": "OH", "length_ang": 1.871, "bond_order": 0.59, "charge": -0.86, "hydrogen_bonds_accepted": 1, "angle_from_the_leaving_atom": 103}, {"atoms": "Ga6–O8", "group": "OH", "length_ang": 1.834, "bond_order": 0.71, "charge": -0.94, "hydrogen_bonds_accepted": 0, "angle_from_the_leaving_atom": 114}, {"atoms": "Ga6–F9", "group": "F", "length_ang": 1.825, "bond_order": 0.57, "charge": -0.64, "hydrogen_bonds_accepted": 0, "angle_from_the_leaving_atom": 108}], "highest_filled_eV": -10.938, "lowest_empty_eV": 0.304, "imaginary_modes_counted_as_real_per_cm": ["13i"]}, "etchant_with_its_waters": {"molecules": "OH⁻ + 3 H₂O", "highest_filled_eV": -9.85}}, "mechanism": "hydrolysis, in which the metal's uptake of water isn't counted as a step of its own", "lowest_path_found": [{"point": "the reactants' complex", "molecules": "Ga₂H₇NO₅F⁻ + 4 H₂O", "free_energy_at_25_C_kJ_per_mol": {"ωB97M-V": -50.7, "PBE0-D3(BJ)": -48.0, "r²SCAN-D4": -52.6, "LC-ωPBE-D3(BJ)": -42.3, "ωB97M-V in C-PCM": -62.1}, "energy_without_thermal_terms_by_ωB97M-V_kJ_per_mol": -145.1, "centre": "Ga6", "centre's_charge": 1.38, "centre's_neighbours": [{"atoms": "Ga6–N5", "group": "NH₂(Ga), which leaves", "length_ang": 1.962, "bond_order": 0.53, "charge": -0.95, "hydrogen_bonds_accepted": 0}, {"atoms": "Ga6–O8", "group": "OH", "length_ang": 1.839, "bond_order": 0.69, "charge": -0.92, "hydrogen_bonds_accepted": 1, "angle_from_the_leaving_atom": 114}, {"atoms": "Ga6–F9", "group": "F", "length_ang": 1.838, "bond_order": 0.56, "charge": -0.65, "hydrogen_bonds_accepted": 0, "angle_from_the_leaving_atom": 105}, {"atoms": "Ga6–O10", "group": "OH", "length_ang": 1.859, "bond_order": 0.63, "charge": -0.87, "hydrogen_bonds_accepted": 2, "angle_from_the_leaving_atom": 107}]}, {"point": "saddle 1", "what": "Between the two ends of its descents, Ga6–N5 breaks.", "unstable_mode_per_cm": "112i", "that_mode_mostly_changes": ["N5–Ga6"], "free_energy_at_25_C_kJ_per_mol": {"ωB97M-V": 3.7, "PBE0-D3(BJ)": 8.3, "r²SCAN-D4": -0.6, "LC-ωPBE-D3(BJ)": 15.9, "ωB97M-V in C-PCM": -18.7}, "energy_without_thermal_terms_by_ωB97M-V_kJ_per_mol": -84.7, "centre": "Ga6", "centre's_charge": 1.36, "centre's_neighbours": [{"atoms": "Ga6–N5", "group": "NH₂(Ga), which leaves", "length_ang": 2.994, "bond_order": 0.1, "charge": -0.99, "hydrogen_bonds_accepted": 1}, {"atoms": "Ga6–O7", "group": "OH", "length_ang": 1.844, "bond_order": 0.68, "charge": -0.95, "hydrogen_bonds_accepted": 0, "angle_from_the_leaving_atom": 72}, {"atoms": "Ga6–O8", "group": "OH", "length_ang": 1.881, "bond_order": 0.56, "charge": -0.84, "hydrogen_bonds_accepted": 2, "angle_from_the_leaving_atom": 83}, {"atoms": "Ga6–F9", "group": "F", "length_ang": 1.858, "bond_order": 0.53, "charge": -0.67, "hydrogen_bonds_accepted": 0, "angle_from_the_leaving_atom": 174}, {"atoms": "Ga6–O10", "group": "OH", "length_ang": 1.865, "bond_order": 0.62, "charge": -0.9, "hydrogen_bonds_accepted": 1, "angle_from_the_leaving_atom": 77}]}, {"point": "the products' complex", "molecules": "GaH₆NO₃ + GaH₃O₃F⁻ + 3 H₂O", "free_energy_at_25_C_kJ_per_mol": {"ωB97M-V": -60.2, "PBE0-D3(BJ)": -58.1, "r²SCAN-D4": -64.8, "LC-ωPBE-D3(BJ)": -50.7, "ωB97M-V in C-PCM": -76.7}, "energy_without_thermal_terms_by_ωB97M-V_kJ_per_mol": -150.6, "centre": "Ga6", "centre's_charge": 1.39, "centre's_neighbours": [{"atoms": "Ga6–N5", "group": "NH₃(Ga), which leaves", "length_ang": 3.783, "bond_order": 0, "charge": -0.8, "hydrogen_bonds_accepted": 0}, {"atoms": "Ga6–O7", "group": "OH", "length_ang": 1.845, "bond_order": 0.7, "charge": -0.94, "hydrogen_bonds_accepted": 0}, {"atoms": "Ga6–O8", "group": "OH", "length_ang": 1.858, "bond_order": 0.62, "charge": -0.86, "hydrogen_bonds_accepted": 2}, {"atoms": "Ga6–F9", "group": "F", "length_ang": 1.858, "bond_order": 0.51, "charge": -0.63, "hydrogen_bonds_accepted": 1}, {"atoms": "Ga6–O10", "group": "OH", "length_ang": 1.853, "bond_order": 0.64, "charge": -0.91, "hydrogen_bonds_accepted": 1}]}], "barrier": {"at_25_C_kJ_per_mol": {"ωB97M-V": 54.4, "PBE0-D3(BJ)": 56.3, "r²SCAN-D4": 52.0, "LC-ωPBE-D3(BJ)": 58.2, "ωB97M-V in C-PCM": 43.3}, "range_over_the_methods_kJ_per_mol": 14.9, "that_range_as_percent_of_ωB97M-V's_barrier": 27, "by_ωB97M-V_it_runs": "from the reactants' complex to saddle 1", "its_parts_by_ωB97M-V_kJ_per_mol": {"energy_in_a_vacuum": 57.9, "the_continuum": 2.5, "zero_point_energy": -7.3, "thermal_enthalpy": -1.1, "minus_T_times_entropy": 2.3}, "the_same_rise_by_the_structures'_B3LYP-D4_kJ_per_mol": 62.1}, "rates": [{"celsius": 25, "barrier_by_ωB97M-V_kJ_per_mol": 54.4, "log10_of_the_rate_per_second_with_1_mol_per_L_of_etchant": {"ωB97M-V": 3.3, "PBE0-D3(BJ)": 2.9, "r²SCAN-D4": 3.7, "LC-ωPBE-D3(BJ)": 2.6, "ωB97M-V in C-PCM": 5.2}}, {"celsius": 80, "barrier_by_ωB97M-V_kJ_per_mol": 54.8, "log10_of_the_rate_per_second_with_1_mol_per_L_of_etchant": {"ωB97M-V": 4.8, "PBE0-D3(BJ)": 4.5, "r²SCAN-D4": 5.1, "LC-ωPBE-D3(BJ)": 4.2, "ωB97M-V in C-PCM": 6.4}}], "net_reaction": {"about": "That bond's reaction with the neutral reagent, between separate molecules in the continuum with no explicit water, each at 1 mol/L but for water, which is pure. The form of [OH][Ga]([OH])(<-[OH2])[NH][Ga]([OH])(<-[OH2])[F] that is used has NH₂(Ga)(Ga) and OH(Ga) in place of the named form's NH(Ga)(Ga) and OH₂(Ga), since none was found that is clearly lower by ωB97M-V. The form of [NH2][Ga]([OH])([OH])<-[OH2] that is used has NH₃(Ga) and OH(Ga) in place of the named form's NH₂(Ga) and OH₂(Ga), since none was found that is clearly lower by ωB97M-V. Against eight measured equilibria, ωB97M-V's net reactions are 28 kJ/mol (109%) too favourable for the four in which HF replaces a borate's OH, and 6 (47%) off on average for the rest.", "smiles": "O + [OH][Ga]([OH])(<-[OH2])[NH][Ga]([OH])(<-[OH2])[F] >> [NH2][Ga]([OH])([OH])<-[OH2] + [OH][Ga]([OH])(<-[OH2])[F]", "free_energy_at_25_C_kJ_per_mol": {"ωB97M-V": -4.9, "PBE0-D3(BJ)": 1.9, "r²SCAN-D4": -1.8, "LC-ωPBE-D3(BJ)": -1.0, "CCSD(T)": -6.9, "ωB97M-V in C-PCM": 0.2}, "energy_without_thermal_terms_by_ωB97M-V_kJ_per_mol": 19.8}, "starts_in_the_search": 11600, "series": ["M(OH)F(H₂O)–NHM(OH)₂(H₂O), in which what changes is the element M", "Ga(OH)F(H₂O)–NHGa(OH)₂(H₂O) with each etchant"], "structures_ang": {"the separate cluster": ["O -1.006 2.679 -1.173", "Ga -0.917 1.040 -0.368", "O -2.308 0.341 0.593", "O -0.546 -0.262 -1.807", "N 0.690 0.874 0.736", "Ga 1.418 -0.942 0.970", "O 1.210 -1.701 -0.728", "O 0.675 -1.863 2.370", "F 3.200 -0.784 1.328", "H -1.899 2.882 -1.491", "H -3.154 0.422 0.128", "H -0.225 0.135 -2.634", "H 0.174 -0.942 -1.479", "H 1.424 1.472 0.338", "H 1.056 -2.658 -0.704", "H 0.492 1.266 1.664", "H -0.283 -1.960 2.257"], "the reactants' complex": ["O 1.815 -2.762 -1.255", "Ga 0.647 -1.410 -0.768", "O 0.006 -0.460 -2.242", "O -0.690 -2.168 0.285", "N 1.536 -0.072 0.372", "Ga 0.652 1.542 1.052", "O -2.558 -0.268 0.912", "O -0.002 2.644 -0.266", "F 1.983 2.506 1.876", "O -0.565 0.995 2.346", "O -0.047 -1.669 2.947", "O -2.076 1.137 -1.438", "O 1.465 1.877 -2.518", "H 2.412 -2.475 -1.962", "H -0.171 -1.037 -3.000", "H -0.956 -3.045 -0.027", "H -1.990 -1.035 0.656", "H 1.905 -0.577 1.186", "H -1.957 0.250 1.498", "H -0.803 2.235 -0.667", "H 2.363 0.247 -0.146", "H -0.826 1.714 2.941", "H -0.212 -0.702 2.886", "H -0.262 -1.978 2.038", "H -1.373 0.549 -1.809", "H -2.352 0.667 -0.615", "H 1.017 1.001 -2.548", "H 1.036 2.292 -1.734"], "saddle 1": ["O 1.444 2.420 -1.203", "Ga 0.336 0.927 -1.326", "O -0.601 0.800 -2.924", "O -1.045 1.297 0.032", "N 1.092 -0.724 -0.845", "Ga -0.707 -2.194 1.043", "O -0.013 -3.427 -0.139", "O -2.027 -1.063 0.324", "F -1.701 -3.274 2.182", "O 0.453 -1.293 2.192", "O 0.269 1.390 2.289", "O -2.336 -1.298 -2.426", "O 2.572 2.492 1.231", "H 0.982 3.246 -1.414", "H -1.038 1.630 -3.162", "H -0.582 1.445 0.923", "H -1.541 0.417 0.168", "H 1.820 -0.620 -0.135", "H 0.519 -2.896 -0.754", "H 1.539 -1.174 -1.647", "H -2.852 -1.130 0.827", "H 0.391 -1.667 3.084", "H 0.374 0.398 2.305", "H 1.146 1.743 2.006", "H -2.275 -1.289 -1.444", "H -1.758 -0.544 -2.691", "H 2.201 2.489 0.304", "H 3.338 1.899 1.198"], "the products' complex": ["O -0.677 1.075 -2.917", "Ga 0.556 -0.051 -2.090", "O 1.937 -0.624 -3.186", "O -0.301 -1.536 -1.404", "N 1.306 1.122 -0.676", "Ga 0.836 -1.246 2.237", "O 1.006 -2.046 3.891", "O -0.697 -0.197 2.215", "F 0.619 -2.578 0.960", "O 2.263 -0.231 1.632", "O -2.626 1.595 -1.057", "O -0.835 2.280 0.990", "O -2.429 -0.892 0.157", "H -1.044 0.683 -3.723", "H 2.397 0.121 -3.601", "H -1.899 -0.659 0.955", "H 0.161 -1.939 -0.641", "H 0.568 1.676 -0.204", "H 1.852 -2.510 3.975", "H 1.778 0.588 0.084", "H -1.131 -0.187 3.081", "H 3.060 -0.771 1.521", "H -2.691 0.709 -0.626", "H 1.986 1.780 -1.067", "H -1.516 2.138 0.293", "H -0.792 1.418 1.469", "H -1.725 -1.164 -0.489", "H -1.963 1.448 -1.778"]}, "run_times": ["search by a learned potential (OrbMol-v2) plus a model of solvation (28 atoms): 620 s on 32 vCPUs (Intel Xeon).", "convergence of saddles, with the descents to their ends, by B3LYP-D4 in C-PCM water, in PySCF (28 atoms): 736 s on 16 vCPUs (AMD EPYC).", "relaxation of the lowest candidates by B3LYP-D4 in C-PCM water, in PySCF, 2 runs (28 atoms): 524 to 558 s each on 16 vCPUs (AMD EPYC).", "search by a learned potential (OrbMol-v2) plus a model of solvation, 10 runs (11 to 28 atoms): 32 to 1,048 s each on 16 vCPUs (AMD EPYC, Intel Xeon).", "vibrations by B3LYP-D4 in C-PCM water, in PySCF, 3 runs (28 atoms): 849 to 977 s each on 32 vCPUs (AMD EPYC, Intel Xeon).", "def2-TZVPD single points in PySCF, in four functionals in SMD water, and in ωB97M-V also in C-PCM and a vacuum, 3 runs (28 atoms): 619 to 836 s each on 8 vCPUs (AMD EPYC).", "relaxation of the lowest candidates by B3LYP-D4 in C-PCM water, in PySCF (17 atoms): 261 s on 8 vCPUs (Intel Xeon).", "vibrations by B3LYP-D4 in C-PCM water, in PySCF (17 atoms): 430 s on 16 vCPUs (AMD EPYC).", "relaxation of the lowest candidates by B3LYP-D4 in C-PCM water, in PySCF, 4 runs (3 to 11 atoms): 17 to 157 s each on 4 vCPUs (AMD EPYC, Intel Xeon).", "vibrations by B3LYP-D4 in C-PCM water, in PySCF, 4 runs (3 to 11 atoms): 7 to 186 s each on 4 vCPUs (AMD EPYC).", "search by a learned potential (OrbMol-v2) plus a model of solvation, 2 runs (3 to 9 atoms): 10 to 130 s each on 4 vCPUs (AMD EPYC).", "def2-TZVPD single points in PySCF, in four functionals in SMD water, and in ωB97M-V also in C-PCM and a vacuum, 5 runs (3 to 17 atoms): 18 to 381 s each on 4 vCPUs (AMD EPYC)."]}